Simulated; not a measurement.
{"property": "migration barrier of a dopant or an impurity", "host": "BN", "host_structure": "zinc-blende", "guest": "Co", "defect": "interstitial Co", "charge": 0, "unpaired_electrons": 1, "choice_of_charge": "A rough first look in r²SCAN tried the charges +3, +2, +1 and 0. This one was taken as the lowest of those over part of the gap. It needn't be the stable one at a given Fermi level.", "definition": "The highest point of the lowest path that was found on which the guest can travel without end in at least one direction, counted from the defect's lowest form (a form is a relaxed local minimum), at a fixed charge and spin. As for diffusion in equilibrium, the path needn't pass through that form, though a guest that starts there has to get out of it first. The guest may take a host atom's site while that atom stays beside it (within 3.3 Å for the lowest form, unless the path has a lower one, and about 4.7 Å on the way, or 0.3 Å more in the larger cell). It leaves out the energy to form the defect, and any trapping at others.", "method": "Plane-wave PAW DFT in our DFT code, on the host's r²SCAN lattice, with the supercell fixed and all atoms free. Forms were relaxed from many starts and joined by climbing-image elastic bands, in r²SCAN at 420 eV, in 128 sites with one mean-value k-point. The search then went on from its low forms and hops in 432 sites with the Γ point. In all it took 115 relaxations and 94 bands in r²SCAN. r²SCAN's barrier is from single points on the deciding structures, at 520 eV with one mean-value k-point. HSE06's adds to each of those the change from r²SCAN to HSE06 in the 128-site cell, where both relaxed the forms and the bands. HSE06 had no search of its own. The number of unpaired electrons was held, and a path on which it changes could be lower. There is no zero-point, thermal, spin–orbit or added dispersion term.", "known_errors": "Against measured barriers of interstitials, r²SCAN missed 13 in covalent semiconductors, mostly silicon, by 0.11 eV on average (at worst 0.75 too low); 5 of H, Li and He in TiO₂, SnO₂ and In₂O₃ by 0.42 eV on average (at worst 1.15 too low); and 10 loosely measured ones, most in nitrides, by 0.43 eV on average (at worst 1.15 too low). HSE06 did about as well. None was of a halogen or in HfO₂, ZrO₂ or Al₂O₃, and a measured barrier can include trapping or be along a harder direction. The search can miss a lower form or path. A second one, with other random starts and twice the effort, moved 3 of 97 barriers by over 0.1 eV. VASP, on the same structures, came within 0.02 eV of 18 r²SCAN barriers of closed-shell defects in hosts with a gap, on average, and 0.11 at worst.", "migration_barrier_eV": {"r2SCAN": 0.86, "HSE06": 0.9}, "r2SCAN_barrier_is_for_travel": "in all three dimensions", "directions": {"about": "These are r²SCAN's as relaxed, and those by extent count from form A. Directions and planes are in the conventional cell, and stand for their equivalents, which together may span more dimensions than one path does. All but the lowest had a lighter search, and so are upper bounds.", "r2SCAN_barriers_by_extent_of_travel_eV": {"in all three dimensions": 0.86}}, "path": {"about": "Structures and energies here are r²SCAN's as relaxed, before the final single points, and energies count from form A. A letter stands for all of a form's copies by symmetry, and a hop may be taken either way. Up to five of the lowest forms are listed, with those on the path. Other atoms than those named may lie well off their sites.", "forms": {"A": {"r2SCAN_energy_eV": 0.0, "is": "Co between the sites. Nearest to the guest are 3 N at 1.79 Å, 3 B at 1.83 Å and 1 N at 2.08 Å."}, "B": {"r2SCAN_energy_eV": 0.12, "is": "Co between the sites. Nearest to the guest are 1 N at 1.63 Å, 3 B at 1.82 to 1.83 Å and 3 N at 1.85 to 1.91 Å."}, "C": {"r2SCAN_energy_eV": 0.17, "is": "Co between the sites. Nearest to the guest are 4 N at 1.71 to 1.92 Å and 5 B at 1.85 to 2.14 Å."}, "D": {"r2SCAN_energy_eV": 0.61, "is": "Co between the sites. Nearest to the guest are 3 B at 1.74 to 1.80 Å, 3 N at 1.83 to 1.87 Å, 1 B at 2.01 Å and 1 N at 2.09 Å."}}, "hops": [{"hop": 1, "between": ["A", "A"], "largest_moves": "Co by 1.7 Å", "r2SCAN_energies_along_it_eV": [0.0, 0.68, 0.86, 0.66, 0.25, 0.0], "is_the_highest": true, "its_moments_or_occupations_change_on_the_way": true}, {"hop": 2, "between": ["A", "A"], "largest_moves": "Co by 0.9 Å", "r2SCAN_energies_along_it_eV": [0.0, 0.1, 0.17, 0.09, 0.0]}], "a_sequence_of_hops_that_repeats": [1, 2], "at_the_highest_saddle": "Nearest to the guest are 4 B at 1.69 to 1.86 Å and 5 N at 1.80 to 2.00 Å."}, "r2SCAN_as_relaxed_by_sites_in_the_supercell_eV": {"128": 0.8, "432": 0.86, "128, for the larger cell's form and saddle": 0.82}, "structures": {"about": "The cells are the host's r²SCAN ones. The atoms are those within 4.5 Å of the guest, in Å from it, as r²SCAN relaxed them. The saddle needn't lie beside the lowest form.", "space_group": "F-43m (216)", "conventional_cell_ang": [[3.61, 0.0, 0.0], [0.0, 3.61, 0.0], [0.0, 0.0, 3.61]], "supercell_ang": [[0.0, 10.829, 10.829], [10.829, 0.0, 10.829], [10.829, 10.829, 0.0]], "lowest_form": ["Co 0.00 0.00 0.00", "N 1.49 0.55 0.82", "N -0.82 -1.49 0.55", "N -0.55 0.82 -1.49", "B 0.20 1.73 -0.57", "B 0.57 -0.20 1.73", "B -1.73 -0.57 -0.20", "N 1.20 -1.20 -1.20", "B 2.21 -0.31 -0.24", "B 0.24 -2.21 -0.31", "B 0.31 -0.24 -2.21", "B -1.47 1.47 1.47", "N -0.55 0.61 2.43", "N -0.61 2.43 0.55", "N -2.43 0.55 0.61", "N 1.26 -1.26 2.46", "N 1.26 2.46 -1.26", "N -2.46 -1.26 -1.26", "B 2.21 1.55 1.55", "B -1.55 -2.21 1.55", "B -1.55 1.55 -2.21", "N 1.20 -3.03 0.60", "N 3.03 0.60 -1.20", "N -0.60 -1.20 -3.03", "N 3.07 -1.25 0.61", "N 1.25 0.61 -3.07", "N -0.61 -3.07 -1.25", "B 2.13 -2.14 1.50", "B 2.14 1.50 -2.13", "B -1.50 -2.13 -2.14", "N 1.23 2.42 2.41", "N -2.41 -1.23 2.42", "N -2.42 2.41 -1.23", "B 0.33 3.30 1.48", "B -1.48 -0.33 3.30", "B -3.30 1.48 -0.33", "B 2.11 -2.11 -2.11", "B 0.33 1.52 3.33", "B -1.52 3.33 -0.33", "B -3.33 -0.33 1.52", "N 3.06 2.43 0.60", "N -0.60 -3.06 2.43", "N -2.43 0.60 -3.06", "B 0.32 -2.14 3.32", "B 2.14 3.32 -0.32", "B -3.32 -0.32 -2.14", "N 3.09 0.60 2.46", "N -0.60 2.46 -3.09", "N -2.46 -3.09 0.60", "B 2.17 -0.31 3.35", "B 0.31 3.35 -2.17", "B -3.35 -2.17 -0.31", "N -2.38 2.38 2.38", "B 3.94 1.50 -0.30", "B 0.30 -3.94 1.50", "B -1.50 -0.30 -3.94", "B 3.95 -0.32 1.52", "B 0.31 1.52 -3.95", "B -1.52 -3.95 -0.32", "N -0.58 -1.22 4.21", "N 1.22 4.21 0.58", "N -4.21 0.58 -1.22", "N 1.23 0.59 4.21", "N -0.59 4.22 -1.24", "N -4.22 -1.24 0.59", "N 3.01 -3.02 -1.21", "N 3.02 -1.21 -3.02", "N 1.21 -3.01 -3.02", "B 3.92 -0.31 -2.11", "B 2.11 -3.93 -0.31", "B 0.31 -2.11 -3.93", "B 3.94 -2.13 -0.30", "B 2.13 -0.30 -3.94", "B 0.30 -3.94 -2.13"], "highest_saddle": ["Co 0.00 0.00 0.00", "B -0.47 -1.15 -1.15", "B -0.80 1.11 1.11", "N -1.76 0.26 0.26", "B 1.34 -0.79 1.02", "B 1.34 1.02 -0.79", "N 0.34 -0.01 -1.89", "N 0.34 -1.89 -0.01", "N 0.31 0.09 1.97", "N 0.31 1.97 0.09", "N 2.26 0.09 0.09", "B -2.46 -0.79 1.01", "B -2.46 1.01 -0.79", "B -0.60 -2.66 0.95", "B -0.60 0.96 -2.66", "N -1.49 -1.72 1.87", "N -1.49 1.87 -1.72", "B -0.60 -0.83 2.80", "B -0.60 2.80 -0.83", "N -1.55 -1.81 -1.81", "B 1.26 -2.70 -0.86", "B 1.26 -0.86 -2.70", "N -1.56 1.98 1.98", "B 1.22 1.00 2.81", "B 1.22 2.81 1.00", "N 2.15 -1.75 -1.75", "B 3.07 -0.84 -0.84", "N 2.14 -1.74 1.89", "N 2.14 1.89 -1.74", "B 3.08 1.00 1.00", "N 2.13 1.89 1.89", "B -2.42 -2.65 -0.83", "B -2.42 -0.83 -2.65", "N -3.31 -1.73 0.07", "N -3.31 0.07 -1.73", "N -1.51 -3.55 0.06", "N -1.51 0.06 -3.55", "B -0.59 -2.70 -2.70", "B -2.45 0.99 2.83", "B -2.45 2.83 0.99", "N -3.36 0.09 1.94", "N -3.36 1.94 0.09", "N -1.51 0.08 3.70", "N -1.51 3.70 0.08", "N 0.32 -3.58 -1.77", "N 0.32 -1.77 -3.58", "N 0.31 -3.54 1.88", "N 0.31 1.88 -3.54", "B 1.21 -2.63 2.78", "B 1.21 2.78 -2.63", "B -0.60 2.83 2.83", "N 0.31 -1.73 3.69", "N 0.31 3.69 -1.73", "B 3.04 -2.65 0.97", "B 3.04 0.97 -2.65", "N 2.15 -3.56 0.07", "N 2.15 0.07 -3.56", "N 0.31 1.90 3.70", "N 0.31 3.70 1.90", "B 3.04 -0.82 2.80", "B 3.04 2.80 -0.82", "N 2.13 0.08 3.70", "N 2.13 3.70 0.08", "N 3.94 -1.74 0.07", "N 3.94 0.07 -1.74", "B -4.21 -0.83 -0.83", "N 3.95 0.08 1.90", "N 3.95 1.90 0.08", "B -4.23 1.00 1.00"]}, "warnings_in_any_run_including_those_set_aside": {"cutoff_below_recommended": "The cutoff of 420 eV is below the recommended 500 eV.", "changed_orbitals": "An atom's p, d or f electrons moved to other orbitals or atoms between two SCF runs.", "lost_moment": "An atom or the cell lost its initial magnetic moment.", "changed_spin": "The magnetic moment of an atom or the cell changed by 1.2 Bohr magnetons between two SCF runs.", "neb_electronic_states": "The barrier may be based on energies from two different electronic states.", "neb_end_point": "The last end point has a residual force of 0.187 eV/Å, so the barrier from this end point is underestimated."}, "run_times": ["a first look at one charge, with several r²SCAN relaxations side by side, in our DFT code (129 atoms): 234 s on 16 vCPUs (AMD EPYC).", "a stretch of the search, which is many r²SCAN relaxations and elastic bands, in our DFT code, 6 runs (129 to 433 atoms): 4,071 to 8,470 s each on 16 vCPUs (AMD EPYC).", "r²SCAN single point, in our DFT code, 2 runs (129 atoms): 14 to 15 s each on 16 vCPUs (AMD EPYC).", "r²SCAN single point, at the higher cutoff and on the finer mesh, in our DFT code, 7 runs (433 atoms): 124 to 150 s each on 16 vCPUs (AMD EPYC).", "relaxations in r²SCAN and then in HSE06, in our DFT code, 3 runs (129 atoms): 160 to 266 s each on 16 vCPUs (AMD EPYC).", "elastic bands in r²SCAN and then in HSE06, with their ends' relaxations, in our DFT code, 4 runs (129 atoms): 1,087 to 2,363 s each on 16 vCPUs (AMD EPYC).", "HSE06 single point, in our DFT code (129 atoms): 68 s on 16 vCPUs (AMD EPYC)."]}